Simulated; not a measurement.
{"formula": "V5Ge3", "space_group": "I4/mcm", "property": "relaxed structure and ground state", "method": {"name": "r²SCAN", "program": "dft", "in_general": "The crystal is relaxed with density functional theory in a plane-wave PAW code, using r²SCAN, a meta-GGA functional, with spin. DFT starts from a learned potential's guess (PET-MAD or PET-OMat) where that lies near the starting structure, and from the starting structure too where the guess goes far. A few collinear magnetic orders are tried wherever a moment survives, and the relaxation keeps the starting symmetry unless such an order lowers it. All this is at 0 K, for perfectly ordered crystals, without zero-point energy, spin–orbit coupling, a Hubbard U or long-range dispersion forces.", "caveats": ["In our tests r²SCAN made most magnetic metals' net moments too large, a few by over half. A weak moment can be several times too large, and even a large one may not be real."]}, "notes": ["In our tests r²SCAN made most magnetic metals' net moments too large, a few by over half. A weak moment can be several times too large, and even a large one may not be real."], "values": {"volume_Å3_per_atom": 13.85, "density_g_per_cm3": 7.08, "formation_energy_eV_per_atom": -0.422, "cohesive_energy_eV_per_atom": 4.8, "band_gap_eV": 0.0, "magnetic_order": "antiferromagnetic", "net_spin_moment_μB_per_formula_unit": 0.0, "largest_atomic_spin_moment_μB": 1.05}, "structure": {"cell": {"a": 9.584, "c": 4.824}, "sites": [["V", "4b", 0, 0.5, 0.25], ["V", "16k", 0.0763, 0.228, 0], ["Ge", "4a", 0, 0, 0.25], ["Ge", "8h", 0.165, 0.665, 0]], "relaxed_in": "r²SCAN", "starting_structure": "a calculated one from the Materials Project", "before_relaxation": {"space_group": "I4/mcm", "cell": {"a": 9.576, "c": 4.853}, "sites": [["V", "4b", 0, 0.5, 0.25], ["V", "16k", 0.0749, 0.2286, 0], ["Ge", "4a", 0, 0, 0.25], ["Ge", "8h", 0.1664, 0.6664, 0]]}}, "notes_on_the_results": {"notes": ["Relaxed V₅Ge₃: space group I4/mcm, 16 atoms in the primitive cell, 13.85 Å³ per atom, 7.08 g/cm³", "Neighbours: V1 has 10 V (2 at 2.41 and 8 at 2.96 Å) and 4 Ge at 2.54 Å. V2 has 6 Ge at 2.53 to 2.76 Å and 9 V at 2.65 to 3.26 Å. Ge1 has 2 Ge at 2.41 Å and 8 V at 2.60 Å. Ge2 has 10 V at 2.53 to 2.76 Å.", "Formation energy: −0.422 eV per atom, from bcc V (space group Im-3m) and Ge (space group Fd-3m).", "Magnetism: antiferromagnetic, with no net moment. Spins are opposed in all of the V2–V2 pairs at 2.65 Å and in all at 2.82 Å. The moments within atomic spheres, whose radii are about 0.4 of each atom's shortest bond and so grow with it, are V2 ±1.05 μB.", "This is the lowest state found from nine collinear starts. On the structure relaxed from parallel spins, rougher runs with fewer k-points give the states these energies in meV per magnetic atom, by the share of V2–V2 pairs that are opposed: this order (all at 2.64 Å), −15.8; no moments, 0. With each relaxed and with the full k-points, this state lies 20 meV per magnetic atom below the state without moments. The atoms that count as magnetic here are 4/5 of the V.", "Band gap (r²SCAN): none, so it is a metal. The density of states at the Fermi level, averaged over about 0.1 eV, is 0.34 per eV per atom."]}, "run_times": {"this_calculation": ["r²SCAN single point, 11 runs: from 10 s (16 atoms, 45 k-points, spin-polarised) to 4.4 min (32 atoms, 80 k-points, spin-polarised, light settings) on 4 vCPUs, summing to 11 min.", "r²SCAN single point (16 atoms, 160 k-points, spin-polarised, light settings): 20 s on 16 vCPUs (Intel Xeon).", "r²SCAN relaxation, 2 runs (16 atoms, 160 k-points): 23 s (6 steps) and 40 s (5 steps) on 4 vCPUs (Intel Xeon Platinum 8488C).", "r²SCAN relaxation (16 atoms, 160 k-points, spin-polarised, 6 steps): 21 s on 16 vCPUs (Intel Xeon).", "r²SCAN single point with band energies (16 atoms, 384 k-points, bands at 166 k-points, spin-polarised): 89 s on 4 vCPUs (Intel Xeon 6975P-C).", "Together these used 64 vCPU-minutes."]}}